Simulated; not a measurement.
{"series": "the step X–H + NH₃ → X–NH₂ + H₂ (X is the site's own atom), at the dangling bonds in a stack of HfO₂/SiO₂ on Si₀.₇₅Ge₀.₂₅(001)", "what_changes": "the site", "about": "These values are gathered from the members' own records, and the series may have further members that aren't given here. A pair of members is compared in the methods that have both. The methods disagree on it if two put it in opposite orders, each by more than any stated margin, and it's otherwise too close to tell if one is within that margin. Signs are counted likewise. A percentage is null where the mean size is within the margin. Agreement between methods doesn't show that they're right.", "quantities": [{"quantity": "the barrier from the start, in eV", "methods_and_checks": ["Plane-wave PAW DFT, with waves that fade out about a cutoff of 510 eV and end at 561, the one k-point (¼, ¼, ¼) and 0.01 eV of Gaussian smearing. A learned potential proposed each route, and r²SCAN and HSE06 each relaxed its ends and its elastic band, unless a member's note says otherwise. The other hybrids are single points on HSE06's path, and the other functionals on r²SCAN's. Each member has its own lowest route, so the partner atoms can differ, as well as what the series changes. A route has a start and an end. Each is this route's own local minimum, with the reactants or the products side by side, and their lowest form can lie well under it. Against 10 measured activation energies of H₂'s reaction with dangling bonds and of the H's loss, with zero-point terms, HSE06 was 0.35 eV off on average (16% of their size). That missed our marks, but beat predicting no change between like cases. The others' mean misses were: HISS 0.36 eV (17%), r²SCAN 0.39 eV (18%). At the Si and Ge of a channel, its barriers counted from H₂ in the gas were on average 0.33 eV too low (21%), and its energies to free an H atom 0.48 eV too high (18%). Some of the measured barriers count from H₂ dissolved in the oxide, which could move that first error by 0.1 eV (6%) either way. Those are all in Si, SiGe, SiC or SiO₂, and no other material's, passivant's or step's energy was checked."], "members": [{"member": "a dangling bond on Si, backed by one Ge, one O and one Si, at H102, 0.6 Å into the Si₀.₇₅Ge₀.₂₅ from interface 1, the upper (001) face of Si₀.₇₅Ge₀.₂₅ under SiO₂", "note": "In HSE06 the molecule starts bonded to Hf140, 1.70 eV under the separated parts, so the barrier from the start includes freeing it from there. In HSE06 and r²SCAN the program warned that an end may lie above its minimum, which would make the barrier from it too low. In HSE06 the path passes a well of at least 0.36 eV, so it is more than one step, and only one of its tops was climbed. In HSE06 the path dips at least 0.07 eV under its end on that side of the top, so the barrier from that dip is higher. In r²SCAN another route's end, with the products placed otherwise, lies 0.47 eV under this one's, so the barrier from there is that much higher.", "HSE06": 3.78, "HISS": 3.99, "r²SCAN": 3.7, "r²SCAN+rVV10": 3.66, "RPBE": 3.75}, {"member": "a dangling bond on Si, backed by two Ge and one O, at H114, 0.4 Å into the Si₀.₇₅Ge₀.₂₅ from interface 4, the lower (001) face of Si₀.₇₅Ge₀.₂₅ under SiO₂", "note": "In HSE06 the molecule starts bonded to Hf266, 1.29 eV under the separated parts, so the barrier from the start includes freeing it from there. In r²SCAN another route's end, with the products placed otherwise, lies 0.29 eV under this one's, so the barrier from there is that much higher.", "HSE06": 2.73, "HISS": 2.94, "r²SCAN": 2.75, "r²SCAN+rVV10": 2.77, "RPBE": 2.55}, {"member": "a dangling bond on Si, backed by two Ge and one Si, at H116, 0.6 Å into the Si₀.₇₅Ge₀.₂₅ from interface 4, the lower (001) face of Si₀.₇₅Ge₀.₂₅ under SiO₂", "note": "In HSE06 and r²SCAN the step between the relaxed ends differs from its name, as Si131–N291 also forms and Si6–N291 is bonded at both ends. In HSE06 and r²SCAN the program warned that an end may lie above its minimum, which would make the barrier from it too low. In HSE06 the path from the start has to climb at least 1.50 eV out of a well past the top, which is more than its barrier. So no rate is given that way. In HSE06 the path passes a well of at least 1.50 eV, so it is more than one step, and only one of its tops was climbed. In HSE06 the path dips at least 1.01 eV under its end on that side of the top, so the barrier from that dip is higher. In r²SCAN the path from the start has to climb at least 1.35 eV out of a well past the top, which is more than its barrier. So no rate is given that way. In r²SCAN the path passes a well of at least 1.35 eV, so it is more than one step, and only one of its tops was climbed. In r²SCAN the path dips at least 0.89 eV under its end on that side of the top, so the barrier from that dip is higher.", "HSE06": 1.17, "HISS": 1.35, "r²SCAN": 1.08, "r²SCAN+rVV10": 1.06, "RPBE": 0.85}], "agreement": {"margin": 0.05, "all methods": {"on_each_member's_sign": {"agree": 3, "disagree": 0}, "on_each_pair's_order": {"agree": 3, "disagree": 0}}, "HISS against HSE06": {"on_each_member's_sign": {"agree": 3, "disagree": 0}, "on_each_pair's_order": {"agree": 3, "disagree": 0}, "mean_difference": 0.2, "mean_absolute_difference_as_percent_of_the_mean_size": 7.8, "mean_absolute_difference_in_changes_between_members_as_percent_of_their_mean_size": 1.1}, "r²SCAN against HSE06": {"on_each_member's_sign": {"agree": 3, "disagree": 0}, "on_each_pair's_order": {"agree": 3, "disagree": 0}, "mean_difference": -0.05, "mean_absolute_difference_as_percent_of_the_mean_size": 2.5, "mean_absolute_difference_in_changes_between_members_as_percent_of_their_mean_size": 4.2}, "r²SCAN+rVV10 against HSE06": {"on_each_member's_sign": {"agree": 3, "disagree": 0}, "on_each_pair's_order": {"agree": 3, "disagree": 0}, "mean_difference": -0.0633, "mean_absolute_difference_as_percent_of_the_mean_size": 3.5, "mean_absolute_difference_in_changes_between_members_as_percent_of_their_mean_size": 6.1}, "RPBE against HSE06": {"on_each_member's_sign": {"agree": 3, "disagree": 0}, "on_each_pair's_order": {"agree": 3, "disagree": 0}, "mean_difference": -0.177, "mean_absolute_difference_as_percent_of_the_mean_size": 6.9, "mean_absolute_difference_in_changes_between_members_as_percent_of_their_mean_size": 11.1}}}, {"quantity": "the reverse barrier, in eV", "methods_and_checks": ["Plane-wave PAW DFT, with waves that fade out about a cutoff of 510 eV and end at 561, the one k-point (¼, ¼, ¼) and 0.01 eV of Gaussian smearing. A learned potential proposed each route, and r²SCAN and HSE06 each relaxed its ends and its elastic band, unless a member's note says otherwise. The other hybrids are single points on HSE06's path, and the other functionals on r²SCAN's. Each member has its own lowest route, so the partner atoms can differ, as well as what the series changes. A route has a start and an end. Each is this route's own local minimum, with the reactants or the products side by side, and their lowest form can lie well under it. Against 10 measured activation energies of H₂'s reaction with dangling bonds and of the H's loss, with zero-point terms, HSE06 was 0.35 eV off on average (16% of their size). That missed our marks, but beat predicting no change between like cases. The others' mean misses were: HISS 0.36 eV (17%), r²SCAN 0.39 eV (18%). At the Si and Ge of a channel, its barriers counted from H₂ in the gas were on average 0.33 eV too low (21%), and its energies to free an H atom 0.48 eV too high (18%). Some of the measured barriers count from H₂ dissolved in the oxide, which could move that first error by 0.1 eV (6%) either way. Those are all in Si, SiGe, SiC or SiO₂, and no other material's, passivant's or step's energy was checked."], "members": [{"member": "a dangling bond on Si, backed by one Ge, one O and one Si, at H102, 0.6 Å into the Si₀.₇₅Ge₀.₂₅ from interface 1, the upper (001) face of Si₀.₇₅Ge₀.₂₅ under SiO₂", "note": "In HSE06 the molecule starts bonded to Hf140, 1.70 eV under the separated parts, so the barrier from the start includes freeing it from there. In HSE06 and r²SCAN the program warned that an end may lie above its minimum, which would make the barrier from it too low. In HSE06 the path passes a well of at least 0.36 eV, so it is more than one step, and only one of its tops was climbed. In HSE06 the path dips at least 0.07 eV under its end on that side of the top, so the barrier from that dip is higher. In r²SCAN another route's end, with the products placed otherwise, lies 0.47 eV under this one's, so the barrier from there is that much higher.", "HSE06": 1.04, "HISS": 1.17, "r²SCAN": 0.97, "r²SCAN+rVV10": 0.94, "RPBE": 0.94}, {"member": "a dangling bond on Si, backed by two Ge and one O, at H114, 0.4 Å into the Si₀.₇₅Ge₀.₂₅ from interface 4, the lower (001) face of Si₀.₇₅Ge₀.₂₅ under SiO₂", "note": "In HSE06 the molecule starts bonded to Hf266, 1.29 eV under the separated parts, so the barrier from the start includes freeing it from there. In r²SCAN another route's end, with the products placed otherwise, lies 0.29 eV under this one's, so the barrier from there is that much higher.", "HSE06": 1.33, "HISS": 1.48, "r²SCAN": 1.41, "r²SCAN+rVV10": 1.41, "RPBE": 1.25}, {"member": "a dangling bond on Si, backed by two Ge and one Si, at H116, 0.6 Å into the Si₀.₇₅Ge₀.₂₅ from interface 4, the lower (001) face of Si₀.₇₅Ge₀.₂₅ under SiO₂", "note": "In HSE06 and r²SCAN the step between the relaxed ends differs from its name, as Si131–N291 also forms and Si6–N291 is bonded at both ends. In HSE06 and r²SCAN the program warned that an end may lie above its minimum, which would make the barrier from it too low. In HSE06 the path from the start has to climb at least 1.50 eV out of a well past the top, which is more than its barrier. So no rate is given that way. In HSE06 the path passes a well of at least 1.50 eV, so it is more than one step, and only one of its tops was climbed. In HSE06 the path dips at least 1.01 eV under its end on that side of the top, so the barrier from that dip is higher. In r²SCAN the path from the start has to climb at least 1.35 eV out of a well past the top, which is more than its barrier. So no rate is given that way. In r²SCAN the path passes a well of at least 1.35 eV, so it is more than one step, and only one of its tops was climbed. In r²SCAN the path dips at least 0.89 eV under its end on that side of the top, so the barrier from that dip is higher.", "HSE06": 1.01, "HISS": 1.22, "r²SCAN": 0.94, "r²SCAN+rVV10": 0.91, "RPBE": 0.65}], "agreement": {"margin": 0.05, "all methods": {"on_each_member's_sign": {"agree": 3, "disagree": 0}, "on_each_pair's_order": {"agree": 2, "disagree": 0, "too_close_to_tell": 1}}, "HISS against HSE06": {"on_each_member's_sign": {"agree": 3, "disagree": 0}, "on_each_pair's_order": {"agree": 2, "disagree": 0, "too_close_to_tell": 1}, "mean_difference": 0.163, "mean_absolute_difference_as_percent_of_the_mean_size": 14.5, "mean_absolute_difference_in_changes_between_members_as_percent_of_their_mean_size": 25.0}, "r²SCAN against HSE06": {"on_each_member's_sign": {"agree": 3, "disagree": 0}, "on_each_pair's_order": {"agree": 2, "disagree": 0, "too_close_to_tell": 1}, "mean_difference": -0.02, "mean_absolute_difference_as_percent_of_the_mean_size": 6.5, "mean_absolute_difference_in_changes_between_members_as_percent_of_their_mean_size": 46.9}, "r²SCAN+rVV10 against HSE06": {"on_each_member's_sign": {"agree": 3, "disagree": 0}, "on_each_pair's_order": {"agree": 2, "disagree": 0, "too_close_to_tell": 1}, "mean_difference": -0.04, "mean_absolute_difference_as_percent_of_the_mean_size": 8.3, "mean_absolute_difference_in_changes_between_members_as_percent_of_their_mean_size": 56.2}, "RPBE against HSE06": {"on_each_member's_sign": {"agree": 3, "disagree": 0}, "on_each_pair's_order": {"agree": 2, "disagree": 0, "too_close_to_tell": 1}, "mean_difference": -0.18, "mean_absolute_difference_as_percent_of_the_mean_size": 16.0, "mean_absolute_difference_in_changes_between_members_as_percent_of_their_mean_size": 87.5}}}, {"quantity": "the reaction energy, in eV", "methods_and_checks": ["Plane-wave PAW DFT, with waves that fade out about a cutoff of 510 eV and end at 561, the one k-point (¼, ¼, ¼) and 0.01 eV of Gaussian smearing. A learned potential proposed each route, and r²SCAN and HSE06 each relaxed its ends and its elastic band, unless a member's note says otherwise. The other hybrids are single points on HSE06's path, and the other functionals on r²SCAN's. Each member has its own lowest route, so the partner atoms can differ, as well as what the series changes. A route has a start and an end. Each is this route's own local minimum, with the reactants or the products side by side, and their lowest form can lie well under it. Against 10 measured activation energies of H₂'s reaction with dangling bonds and of the H's loss, with zero-point terms, HSE06 was 0.35 eV off on average (16% of their size). That missed our marks, but beat predicting no change between like cases. The others' mean misses were: HISS 0.36 eV (17%), r²SCAN 0.39 eV (18%). At the Si and Ge of a channel, its barriers counted from H₂ in the gas were on average 0.33 eV too low (21%), and its energies to free an H atom 0.48 eV too high (18%). Some of the measured barriers count from H₂ dissolved in the oxide, which could move that first error by 0.1 eV (6%) either way. Those are all in Si, SiGe, SiC or SiO₂, and no other material's, passivant's or step's energy was checked."], "members": [{"member": "a dangling bond on Si, backed by one Ge, one O and one Si, at H102, 0.6 Å into the Si₀.₇₅Ge₀.₂₅ from interface 1, the upper (001) face of Si₀.₇₅Ge₀.₂₅ under SiO₂", "note": "In HSE06 the molecule starts bonded to Hf140, 1.70 eV under the separated parts, so the barrier from the start includes freeing it from there. In HSE06 and r²SCAN the program warned that an end may lie above its minimum, which would make the barrier from it too low. In HSE06 the path passes a well of at least 0.36 eV, so it is more than one step, and only one of its tops was climbed. In HSE06 the path dips at least 0.07 eV under its end on that side of the top, so the barrier from that dip is higher. In r²SCAN another route's end, with the products placed otherwise, lies 0.47 eV under this one's, so the barrier from there is that much higher.", "HSE06": 2.73, "HISS": 2.83, "r²SCAN": 2.73, "r²SCAN+rVV10": 2.72, "RPBE": 2.8}, {"member": "a dangling bond on Si, backed by two Ge and one O, at H114, 0.4 Å into the Si₀.₇₅Ge₀.₂₅ from interface 4, the lower (001) face of Si₀.₇₅Ge₀.₂₅ under SiO₂", "note": "In HSE06 the molecule starts bonded to Hf266, 1.29 eV under the separated parts, so the barrier from the start includes freeing it from there. In r²SCAN another route's end, with the products placed otherwise, lies 0.29 eV under this one's, so the barrier from there is that much higher.", "HSE06": 1.4, "HISS": 1.46, "r²SCAN": 1.34, "r²SCAN+rVV10": 1.35, "RPBE": 1.3}, {"member": "a dangling bond on Si, backed by two Ge and one Si, at H116, 0.6 Å into the Si₀.₇₅Ge₀.₂₅ from interface 4, the lower (001) face of Si₀.₇₅Ge₀.₂₅ under SiO₂", "note": "In HSE06 and r²SCAN the step between the relaxed ends differs from its name, as Si131–N291 also forms and Si6–N291 is bonded at both ends. In HSE06 and r²SCAN the program warned that an end may lie above its minimum, which would make the barrier from it too low. In HSE06 the path from the start has to climb at least 1.50 eV out of a well past the top, which is more than its barrier. So no rate is given that way. In HSE06 the path passes a well of at least 1.50 eV, so it is more than one step, and only one of its tops was climbed. In HSE06 the path dips at least 1.01 eV under its end on that side of the top, so the barrier from that dip is higher. In r²SCAN the path from the start has to climb at least 1.35 eV out of a well past the top, which is more than its barrier. So no rate is given that way. In r²SCAN the path passes a well of at least 1.35 eV, so it is more than one step, and only one of its tops was climbed. In r²SCAN the path dips at least 0.89 eV under its end on that side of the top, so the barrier from that dip is higher.", "HSE06": 0.16, "HISS": 0.14, "r²SCAN": 0.14, "r²SCAN+rVV10": 0.15, "RPBE": 0.2}], "agreement": {"margin": 0.05, "all methods": {"on_each_member's_sign": {"agree": 3, "disagree": 0}, "on_each_pair's_order": {"agree": 3, "disagree": 0}}, "HISS against HSE06": {"on_each_member's_sign": {"agree": 3, "disagree": 0}, "on_each_pair's_order": {"agree": 3, "disagree": 0}, "mean_difference": 0.0467, "mean_absolute_difference_as_percent_of_the_mean_size": 4.2, "mean_absolute_difference_in_changes_between_members_as_percent_of_their_mean_size": 4.7}, "r²SCAN against HSE06": {"on_each_member's_sign": {"agree": 3, "disagree": 0}, "on_each_pair's_order": {"agree": 3, "disagree": 0}, "mean_difference": -0.0267, "mean_absolute_difference_as_percent_of_the_mean_size": 1.9, "mean_absolute_difference_in_changes_between_members_as_percent_of_their_mean_size": 2.3}, "r²SCAN+rVV10 against HSE06": {"on_each_member's_sign": {"agree": 3, "disagree": 0}, "on_each_pair's_order": {"agree": 3, "disagree": 0}, "mean_difference": -0.0233, "mean_absolute_difference_as_percent_of_the_mean_size": 1.6, "mean_absolute_difference_in_changes_between_members_as_percent_of_their_mean_size": 1.6}, "RPBE against HSE06": {"on_each_member's_sign": {"agree": 3, "disagree": 0}, "on_each_pair's_order": {"agree": 3, "disagree": 0}, "mean_difference": 0.00333, "mean_absolute_difference_as_percent_of_the_mean_size": 4.9, "mean_absolute_difference_in_changes_between_members_as_percent_of_their_mean_size": 6.6}}}, {"quantity": "the top's height over the separated reactants, with the site neutral, any molecule in the gas and any carrier at the band edge of Si₀.₇₅Ge₀.₂₅, in eV", "methods_and_checks": ["Plane-wave PAW DFT, with waves that fade out about a cutoff of 510 eV and end at 561, the one k-point (¼, ¼, ¼) and 0.01 eV of Gaussian smearing. A learned potential proposed each route, and r²SCAN and HSE06 each relaxed its ends and its elastic band, unless a member's note says otherwise. The other hybrids are single points on HSE06's path, and the other functionals on r²SCAN's. Each member has its own lowest route, so the partner atoms can differ, as well as what the series changes. A route has a start and an end. Each is this route's own local minimum, with the reactants or the products side by side, and their lowest form can lie well under it. Against 10 measured activation energies of H₂'s reaction with dangling bonds and of the H's loss, with zero-point terms, HSE06 was 0.35 eV off on average (16% of their size). That missed our marks, but beat predicting no change between like cases. The others' mean misses were: HISS 0.36 eV (17%), r²SCAN 0.39 eV (18%). At the Si and Ge of a channel, its barriers counted from H₂ in the gas were on average 0.33 eV too low (21%), and its energies to free an H atom 0.48 eV too high (18%). Some of the measured barriers count from H₂ dissolved in the oxide, which could move that first error by 0.1 eV (6%) either way. Those are all in Si, SiGe, SiC or SiO₂, and no other material's, passivant's or step's energy was checked."], "members": [{"member": "a dangling bond on Si, backed by one Ge, one O and one Si, at H102, 0.6 Å into the Si₀.₇₅Ge₀.₂₅ from interface 1, the upper (001) face of Si₀.₇₅Ge₀.₂₅ under SiO₂", "note": "In HSE06 the molecule starts bonded to Hf140, 1.70 eV under the separated parts, so the barrier from the start includes freeing it from there. In HSE06 and r²SCAN the program warned that an end may lie above its minimum, which would make the barrier from it too low. In HSE06 the path passes a well of at least 0.36 eV, so it is more than one step, and only one of its tops was climbed. In HSE06 the path dips at least 0.07 eV under its end on that side of the top, so the barrier from that dip is higher. In r²SCAN another route's end, with the products placed otherwise, lies 0.47 eV under this one's, so the barrier from there is that much higher.", "HSE06": 2.07, "HISS": 2.17, "r²SCAN": 1.81, "r²SCAN+rVV10": 1.52, "RPBE": 2.49}, {"member": "a dangling bond on Si, backed by two Ge and one O, at H114, 0.4 Å into the Si₀.₇₅Ge₀.₂₅ from interface 4, the lower (001) face of Si₀.₇₅Ge₀.₂₅ under SiO₂", "note": "In HSE06 the molecule starts bonded to Hf266, 1.29 eV under the separated parts, so the barrier from the start includes freeing it from there. In r²SCAN another route's end, with the products placed otherwise, lies 0.29 eV under this one's, so the barrier from there is that much higher.", "HSE06": 1.44, "HISS": 1.51, "r²SCAN": 1.24, "r²SCAN+rVV10": 0.98, "RPBE": 1.81}, {"member": "a dangling bond on Si, backed by two Ge and one Si, at H116, 0.6 Å into the Si₀.₇₅Ge₀.₂₅ from interface 4, the lower (001) face of Si₀.₇₅Ge₀.₂₅ under SiO₂", "note": "In HSE06 and r²SCAN the step between the relaxed ends differs from its name, as Si131–N291 also forms and Si6–N291 is bonded at both ends. In HSE06 and r²SCAN the program warned that an end may lie above its minimum, which would make the barrier from it too low. In HSE06 the path from the start has to climb at least 1.50 eV out of a well past the top, which is more than its barrier. So no rate is given that way. In HSE06 the path passes a well of at least 1.50 eV, so it is more than one step, and only one of its tops was climbed. In HSE06 the path dips at least 1.01 eV under its end on that side of the top, so the barrier from that dip is higher. In r²SCAN the path from the start has to climb at least 1.35 eV out of a well past the top, which is more than its barrier. So no rate is given that way. In r²SCAN the path passes a well of at least 1.35 eV, so it is more than one step, and only one of its tops was climbed. In r²SCAN the path dips at least 0.89 eV under its end on that side of the top, so the barrier from that dip is higher.", "HSE06": 1.95, "HISS": 2.14, "r²SCAN": 1.63, "r²SCAN+rVV10": 1.32, "RPBE": 2.14}], "agreement": {"margin": 0.05, "all methods": {"on_each_member's_sign": {"agree": 3, "disagree": 0}, "on_each_pair's_order": {"agree": 2, "disagree": 0, "too_close_to_tell": 1}}, "HISS against HSE06": {"on_each_member's_sign": {"agree": 3, "disagree": 0}, "on_each_pair's_order": {"agree": 2, "disagree": 0, "too_close_to_tell": 1}, "mean_difference": 0.12, "mean_absolute_difference_as_percent_of_the_mean_size": 6.6, "mean_absolute_difference_in_changes_between_members_as_percent_of_their_mean_size": 19.0}, "r²SCAN against HSE06": {"on_each_member's_sign": {"agree": 3, "disagree": 0}, "on_each_pair's_order": {"agree": 3, "disagree": 0}, "mean_difference": -0.26, "mean_absolute_difference_as_percent_of_the_mean_size": 14.3, "mean_absolute_difference_in_changes_between_members_as_percent_of_their_mean_size": 19.0}, "r²SCAN+rVV10 against HSE06": {"on_each_member's_sign": {"agree": 3, "disagree": 0}, "on_each_pair's_order": {"agree": 3, "disagree": 0}, "mean_difference": -0.547, "mean_absolute_difference_as_percent_of_the_mean_size": 30.0, "mean_absolute_difference_in_changes_between_members_as_percent_of_their_mean_size": 27.0}, "RPBE against HSE06": {"on_each_member's_sign": {"agree": 3, "disagree": 0}, "on_each_pair's_order": {"agree": 3, "disagree": 0}, "mean_difference": 0.327, "mean_absolute_difference_as_percent_of_the_mean_size": 17.9, "mean_absolute_difference_in_changes_between_members_as_percent_of_their_mean_size": 36.5}}}]}